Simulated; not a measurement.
{"formula": "Zr2Co3Sn2", "space_group": "R3m", "property": "altermagnetism and spin splitting", "method": {"name": "r²SCAN", "program": "dft", "known_error": "Its classing of a given order agreed with a second analysis for all 137 antiferromagnets in our tests, so it is as sure as the calculated order and structure."}, "notes": ["In the calculated order, spins are opposed in 1/3 of the Co2–Co3 pairs at 3.05 Å and in 1/3 of the Co1–Co3 pairs at 3.07 Å. An element's sites are numbered as they come in the structure. The real crystal's pattern can be another.", "The values leave out spin–orbit coupling.", "The remaining notes are on the crystal's structure and ground state.", "r²SCAN puts the magnetic metals Cr, Fe and Co too low in energy beside many of their compounds, so one that has been made can seem unstable, most of all where that element is among its competing phases.", "r²SCAN can give a metal moments that are too large, or that the real one lacks, and can choose the wrong order."], "caution": "The crystal's structure or ground state is in some doubt; see the notes after the results.", "values": {"is_altermagnet": false, "largest_spin_moment_within_a_sphere_μB": 1.46}, "structure": {"cell": {"a": 4.381, "c": 21.365}, "sites": [["Zr", "3a", 0, 0, 0], ["Zr", "3a", 0, 0, 0.4923], ["Co", "3a", 0, 0, 0.1237], ["Co", "3a", 0, 0, 0.619], ["Co", "3a", 0, 0, 0.8722], ["Sn", "3a", 0, 0, 0.2494], ["Sn", "3a", 0, 0, 0.7445]], "relaxed_in": "r²SCAN", "starting_structure": "a calculated one from the Open Quantum Materials Database"}, "ground_state": {"method": "r²SCAN", "program": "dft", "energy_above_hull_meV_per_atom": 16, "magnetic_order": "antiferromagnetic"}, "notes_on_the_results": {"notes": ["It isn't an altermagnet, since a translation takes one spin's atoms to the other's, which makes the two spins' bands the same at every k-point. None of the orders that were searched is one.", "The remaining notes are on the crystal's structure and ground state.", "In its magnetic order, a distortion strains the crystal by up to 0.6% and shifts atoms by up to 0.03 Å, which is averaged out in the structure that is given."]}}